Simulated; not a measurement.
{"material": "Pt(111) on Pt-ended PtCoO₂(0001) (delafossite structure)", "family": "metal films on metallic oxides", "design": {"metal": "Pt(111)", "substrate": "PtCoO2(0001):Pt"}, "interface": "Pt(111) on Pt-ended PtCoO₂(0001) (delafossite structure)", "metal_structure": "fcc", "model": "A clean film on a clean face, at 0 K. It is strained to a common cell with at least six of its atoms to a layer, and never to a smaller one or a multiple of that, even where the two lattices match, so it usually meets the face at many different sites. The work of adhesion is the work to part them, or twice the metal's surface energy if that is less. The contact angle follows from it by the Young–Dupré equation.", "method": "r²SCAN+rVV10 with PAW at 450 eV, in the DFT code. The learned potential PET-MAD searched for the face's reconstruction and the film's placing, and DFT relaxed the lowest that it found, with the ceramic's lower half held and the film's outer layers rigid. There is no dipole correction. Each material's crystal and surface energy, and an insulator's band edges, were calculated once beforehand, and aren't among this design's timed runs.", "check_against_measurements": {"summary": "No measurement of wetting was found for these crystals, so the values are unchecked. On insulating oxides and halides, the same method's changes were 0.73 J/m² off, against 0.84 for predicting none.", "properties": {}}, "warnings": ["This face's ending names its highest atoms, or an ionic crystal's highest cation, which needn't make up its whole outer plane."], "caution": "Some of these results are doubtful; see the notes after them.", "work_of_adhesion_J_per_m2": 4.2, "work_to_part_J_per_m2": 5.09, "work_to_part_before_sides_relax_J_per_m2": 5.14, "work_to_part_by_PET_MAD_J_per_m2": 4.11, "given_back_as_sides_relax_J_per_m2": {"film": 0.03, "ceramic": 0.02}, "contact_angle_degrees": 0, "metal_surface_energy_J_per_m2": 2.1, "ceramic_surface_energy_mean_of_both_faces_J_per_m2": 2.87, "first_layer_above_highest_ceramic_atom_angstrom": 2.33, "first_layer_to_nearest_ceramic_atom": {"Pt–Pt": {"least_angstrom": 2.52, "mean_angstrom": 2.61, "film_atoms": 7, "film_atoms_near_the_least": 7, "near_means_within_angstrom": 0.35}, "Pt–O": {"least_angstrom": 4.57, "mean_angstrom": 4.59, "film_atoms": 7, "film_atoms_near_the_least": 7, "near_means_within_angstrom": 0.35}, "Pt–Co": {"least_angstrom": 5.38, "mean_angstrom": 5.52, "film_atoms": 7, "film_atoms_near_the_least": 7, "near_means_within_angstrom": 0.35}}, "in_the_top_angstrom_of_a_cell_of_the_bare_face": "1 Pt", "area_angstrom2": 47.9, "film_principal_strains": [0.0128, 0.0128], "angle_as_laid_between_film_shortest_in_plane_bond_and_face_shortest_repeat_degrees": 21.8, "k_mesh": [4, 4, 1], "crystals": ["PtCoO₂ is indexed in R-3m, with a = 2.811 Å, c = 17.763 Å, as DFT relaxed it. It started from the Materials Project's entry mp-19210, which PET-MAD relaxed first."], "structure_relaxed_by_PET_MAD": {"cell_angstrom": [[-7.028, 2.435, 0.0], [-5.623, -4.869, 0.0], [0.0, 0.0, 30.09]], "elements": ["Pt", "Pt", "Pt", "Pt", "Pt", "Pt", "Pt", "O", "O", "O", "O", "O", "O", "O", "Co", "Co", "Co", "Co", "Co", "Co", "Co", "O", "O", "O", "O", "O", "O", "O", "Pt", "Pt", "Pt", "Pt", "Pt", "Pt", "Pt", "O", "O", "O", "O", "O", "O", "O", "Co", "Co", "Co", "Co", "Co", "Co", "Co", "O", "O", "O", "O", "O", "O", "O", "Pt", "Pt", "Pt", "Pt", "Pt", "Pt", "Pt", "Pt", "Pt", "Pt", "Pt", "Pt", "Pt", "Pt", "Pt", "Pt", "Pt", "Pt", "Pt", "Pt", "Pt", "Pt", "Pt", "Pt", "Pt", "Pt", "Pt", "Pt"], "positions_angstrom": [[-8.424, -3.236, 15.378], [-7.067, -0.819, 15.382], [-5.639, -3.202, 15.384], [-4.205, -0.786, 15.404], [-9.873, -0.851, 15.38], [-1.415, -0.822, 15.405], [-5.644, 1.612, 15.424], [-8.444, -3.234, 13.295], [-7.023, -0.813, 13.299], [-5.634, -3.25, 13.304], [-4.224, -0.809, 13.321], [-9.84, -0.797, 13.306], [-1.413, -0.811, 13.319], [-5.629, 1.638, 13.324], [-9.847, -2.425, 12.352], [-8.436, 0.004, 12.352], [-7.034, -2.432, 12.344], [-5.625, 0.007, 12.357], [-4.224, -2.43, 12.355], [-2.818, 0.004, 12.356], [-7.036, 2.437, 12.356], [-4.219, 0.819, 11.388], [-8.439, -1.616, 11.382], [-7.035, -4.059, 11.385], [-5.624, -1.615, 11.385], [-11.254, -1.616, 11.386], [-2.816, -1.619, 11.388], [-7.028, 0.815, 11.387], [-4.217, 0.812, 9.377], [-8.434, -1.623, 9.377], [-7.028, -4.058, 9.377], [-5.623, -1.623, 9.377], [-11.245, -1.623, 9.377], [-2.811, -1.623, 9.377], [-7.028, 0.812, 9.377], [-4.214, 0.808, 7.394], [-8.431, -1.626, 7.394], [-7.025, -4.061, 7.394], [-5.619, -1.626, 7.394], [-11.242, -1.626, 7.394], [-2.808, -1.626, 7.394], [-7.025, 0.808, 7.394], [-8.43, -3.25, 6.388], [-7.024, -0.816, 6.388], [-5.619, -3.25, 6.388], [-4.213, -0.816, 6.388], [-9.836, -0.816, 6.388], [-1.402, -0.816, 6.388], [-5.619, 1.619, 6.388], [-9.836, -2.439, 5.5], [-8.43, -0.004, 5.5], [-7.024, -2.439, 5.5], [-5.619, -0.004, 5.5], [-4.213, -2.439, 5.5], [-2.807, -0.004, 5.5], [-7.024, 2.431, 5.5], [-14.69, 1.78, 17.855], [-9.875, 1.103, 17.724], [-12.086, 2.804, 17.75], [-7.252, 2.14, 17.745], [-15.09, -0.984, 17.879], [-10.249, -1.682, 17.801], [-12.49, 0.026, 17.826], [-14.084, 0.282, 20.124], [-9.276, -0.399, 20.078], [-11.468, 1.329, 20.044], [-13.673, 3.069, 20.08], [-8.86, 2.354, 20.073], [-16.712, -0.761, 20.094], [-11.882, -1.473, 20.078], [-13.485, -1.222, 22.323], [-15.694, 0.517, 22.323], [-10.874, -0.178, 22.323], [-13.083, 1.561, 22.323], [-8.264, 0.865, 22.323], [-10.473, 2.604, 22.323], [-5.653, 1.909, 22.323], [-14.69, 1.793, 24.59], [-9.87, 1.097, 24.59], [-12.079, 2.836, 24.59], [-7.26, 2.14, 24.59], [-15.092, -0.99, 24.59], [-10.272, -1.686, 24.59], [-12.481, 0.054, 24.59]]}, "structure_relaxed_by_DFT": {"cell_angstrom": [[-7.028, 2.435, 0.0], [-5.623, -4.869, 0.0], [0.0, 0.0, 30.09]], "elements": ["Pt", "Pt", "Pt", "Pt", "Pt", "Pt", "Pt", "O", "O", "O", "O", "O", "O", "O", "Co", "Co", "Co", "Co", "Co", "Co", "Co", "O", "O", "O", "O", "O", "O", "O", "Pt", "Pt", "Pt", "Pt", "Pt", "Pt", "Pt", "O", "O", "O", "O", "O", "O", "O", "Co", "Co", "Co", "Co", "Co", "Co", "Co", "O", "O", "O", "O", "O", "O", "O", "Pt", "Pt", "Pt", "Pt", "Pt", "Pt", "Pt", "Pt", "Pt", "Pt", "Pt", "Pt", "Pt", "Pt", "Pt", "Pt", "Pt", "Pt", "Pt", "Pt", "Pt", "Pt", "Pt", "Pt", "Pt", "Pt", "Pt", "Pt"], "positions_angstrom": [[-8.411, -3.236, 15.35], [-7.083, -0.798, 15.359], [-5.646, -3.19, 15.369], [-4.242, -0.756, 15.4], [-9.876, -0.825, 15.372], [-1.436, -0.815, 15.391], [-5.646, 1.652, 15.442], [-8.444, -3.231, 13.288], [-7.03, -0.807, 13.292], [-5.638, -3.243, 13.3], [-4.224, -0.804, 13.326], [-9.844, -0.792, 13.306], [-1.417, -0.806, 13.32], [-5.628, 1.641, 13.336], [-9.849, -2.422, 12.35], [-8.439, 0.009, 12.347], [-7.036, -2.427, 12.337], [-5.628, 0.012, 12.356], [-4.226, -2.425, 12.353], [-2.819, 0.01, 12.353], [-7.034, 2.442, 12.354], [-4.223, 0.822, 11.383], [-8.444, -1.613, 11.374], [-7.035, -4.058, 11.377], [-5.625, -1.611, 11.379], [-11.256, -1.614, 11.381], [-2.819, -1.614, 11.383], [-7.029, 0.819, 11.381], [-4.217, 0.812, 9.377], [-8.434, -1.623, 9.377], [-7.028, -4.058, 9.377], [-5.623, -1.623, 9.377], [-11.245, -1.623, 9.377], [-2.811, -1.623, 9.377], [-7.028, 0.812, 9.377], [-4.214, 0.808, 7.394], [-8.431, -1.626, 7.394], [-7.025, -4.061, 7.394], [-5.619, -1.626, 7.394], [-11.242, -1.626, 7.394], [-2.808, -1.626, 7.394], [-7.025, 0.808, 7.394], [-8.43, -3.25, 6.388], [-7.024, -0.816, 6.388], [-5.619, -3.25, 6.388], [-4.213, -0.816, 6.388], [-9.836, -0.816, 6.388], [-1.402, -0.816, 6.388], [-5.619, 1.619, 6.388], [-9.836, -2.439, 5.5], [-8.43, -0.004, 5.5], [-7.024, -2.439, 5.5], [-5.619, -0.004, 5.5], [-4.213, -2.439, 5.5], [-2.807, -0.004, 5.5], [-7.024, 2.431, 5.5], [-14.631, 1.75, 17.831], [-9.841, 1.076, 17.688], [-12.053, 2.776, 17.738], [-7.245, 2.123, 17.718], [-15.112, -0.992, 17.84], [-10.23, -1.688, 17.774], [-12.469, -0.01, 17.803], [-14.071, 0.264, 20.039], [-9.266, -0.422, 19.997], [-11.448, 1.318, 19.979], [-13.652, 3.058, 20.003], [-8.839, 2.326, 19.983], [-16.704, -0.772, 20.017], [-11.88, -1.489, 20.007], [-13.482, -1.233, 22.222], [-15.69, 0.506, 22.222], [-10.871, -0.19, 22.222], [-13.08, 1.549, 22.222], [-8.26, 0.853, 22.222], [-10.469, 2.592, 22.222], [-5.65, 1.897, 22.222], [-14.686, 1.781, 24.488], [-9.867, 1.085, 24.488], [-12.076, 2.824, 24.488], [-7.256, 2.129, 24.488], [-15.088, -1.002, 24.488], [-10.269, -1.697, 24.488], [-12.478, 0.042, 24.488]]}, "work_of_adhesion_is_capped": "The calculated work to part is larger than the metal's own work of cohesion, so the work of adhesion is the latter. The work to part is the interface's, and a margin of under about 0.1 J/m² doesn't settle which would break first.", "notes_on_the_results": {"known_limit": "There is no Hubbard U, and no spin unless the metal is a magnet, so the oxide's metal ions at the cut face may be poorly described. "}, "run_times": ["search of a film's placings with PET-MAD (84 atoms): 55 s on 16 vCPUs (AMD EPYC).", "r²SCAN+rVV10 relaxation of a slab, 5 runs (28 to 84 atoms): 36 to 308 s each on 16 vCPUs (AMD EPYC, Intel Xeon)."]}